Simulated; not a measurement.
{"film": "amorphous In–Ga–Zn oxide (In:Ga:Zn = 1:4:1)", "defect": "one added H", "method": "Plane-wave PAW DFT in VASP 6.6.1, with the potentials In_d, Ga_d_GW, Zn, O and H, at 450 eV, in a periodic amorphous cell of about 72 metal atoms, made self-consistent at the one k-point (¼, ¼, ¼). Each run begins with a rough one in PBEsol, which in a charged cell gives a BRMIX warning, as it starts from neutral atoms. Every run is a single point at a structure that r²SCAN relaxed in our DFT code, in a cell that a learned potential had quenched. A defect's structure is a minimum from a search about one site. It needn't be the lowest there, nor its charge the stable one. The cell has one defect for about 100 O, and a uniform background cancels any charge. Its O are matched to the perfect film's by the least movement, which also names any vacant site, and a distance from the defect is from the nearest of that site and its H. r²SCAN and LAK are meta-GGAs, and HSE06 is a screened hybrid. A quadrupole coupling, as NMR sees it, is C_Q = eQV_zz/h, where V_zz is the largest principal value in size of the electric field gradient at the nucleus, with the atoms at rest and no spin. η is that tensor's asymmetry, from 0 to 1, and near 1 the sign of C_Q means little. Q is 2.85783 for ²H, −25.58 for ¹⁷O, 772 for ¹¹⁵In, 107 for ⁷¹Ga and 122 for ⁶⁷Zn, in mb (Pyykkö, Mol. Phys. 116, 1328, 2018), the last good to 8%. The cores are frozen, so their polarisation is left out. The atoms described are any H, any hydroxyl's O, the nearest metal to any H on metal and, where electrons are trapped, the nearby metal or pair of metals whose spheres gain most s electrons in r²SCAN. Beside an H, those must also match the metals that hold the electrons in our DFT code. If that leaves no O or no metal, the most changed one is added, which is that within 4 Å whose 1s level the defect moves most, up or down. In, Ga and Zn count as bonded to O within 2.65, 2.35 and 2.5 Å, and to H within 2.45, 2.2 and 2.25, and H to O within 1.3.", "film's_making": "The film is modelled by 8 cubic, periodic and stoichiometric cells of 174 atoms, with no surface and no hydrogen of their own. A learned potential cooled each from a melt, at 10 K/ps from 1,900 to 700 K, at no pressure. r²SCAN relaxed the cells to zero pressure, though a cube keeps a shear stress of about 1 GPa, and aged them: it put a vacancy (neutral, and +2) or a proton at each O, or a hydride beside each metal atom, relaxed, undid that and relaxed again, and kept any form that was over 0.04 eV lower with no O–O or metal–metal bond. A wider search can still find lower ones. A sputtered or ALD film isn't made so, and its structure may differ.", "known_errors": "Against PySCF's r²SCAN with all electrons in 11 small molecules, the gradients at In, Ga and Zn were on average 10 to 12% too small with the usual potentials, and 2 to 4% with semicore ones, which free the next s and p shells. With either they were about 4% too small at O, and 3% too large at H. In four cells of amorphous InGaZnO₄, semicore potentials raised In's by 10%, Ga's by 9% and Zn's by 4%. No value here is corrected for that. In five defects' cells with the usual potentials, a cutoff of 600 eV or four k-points moved an element's in r²SCAN by under 1% on average. No larger cell was tried, and no second code has repeated a film.", "lab_check": "Against seven measured couplings of Zn, Ga and O in crystalline oxides and hydroxides, r²SCAN's median miss was 20%, which misses our bar of 15%, LAK's 20% and HSE06's 18%. r²SCAN's were 20 to 26% too small at three Ga, 43% at the one Zn, and up to 17% too large at three O. With semicore potentials, which we tried afterwards, its median miss was 18%. We found none at In or H, or in a film.", "series": "Quadrupole couplings: added H atoms in amorphous In–Ga–Zn oxide (In:Ga:Zn = 1:4:1)", "cell": {"name": "cell 2, site 75", "atoms_with_no_defect": "In12 Ga48 Zn12 O102", "side_Å": 12.82, "film's_density_g/cm³": 5.53}, "charge": "−1", "hydrogen_is": "H on metal", "atoms_within_4_Å_of_the_defect_or_described_below,_by_their_numbers_in_this_cell,_xyz_in_Å": "H 174: 0.00 0.00 0.00; In 6: -1.66 -0.82 0.19; In 11: 1.47 -0.86 -1.02; O 125: -1.62 -0.12 -2.01; O 115: 2.74 0.42 0.02; O 97: 0.26 0.91 2.61; O 75: 1.50 -2.26 0.62; Zn 62: -0.78 2.48 -1.06; In 9: 1.90 1.56 1.49; O 113: -1.08 -1.85 2.01; O 83: 1.50 0.62 -2.54; O 163: 0.70 2.97 0.12; O 102: -1.12 -2.88 -0.41; Ga 38: -0.24 0.36 -3.15; O 99: 0.37 -1.72 -2.69; Ga 27: -0.06 -3.06 1.13; O 133: -2.71 0.30 1.93; O 152: -2.65 1.99 -0.53; O 146: -3.61 -0.84 -0.54; In 8: -1.31 -0.44 3.52; O 121: -0.63 2.33 -3.00; Ga 54: -0.82 -3.08 -2.18; O 150: -1.36 3.16 1.87; Ga 41: -3.03 2.14 1.33; Ga 22: -3.44 0.51 -1.88", "about_this_form": ["This form came from a search for H on metal, which usually isn't the lowest at this charge: in r²SCAN a hydroxyl beside a metal–metal bond is often lower."], "nuclei": [{"nucleus": "²H of atom 174", "is": "an H on metal", "neighbours_(and_how_many_O_each_metal_has)": "In at 1.86 Å (5 O), In at 1.99 Å (5 O); nearest O at 2.59 and 2.77 Å", "C_Q_MHz": {"r²SCAN": 0.048, "LAK": 0.05, "HSE06": 0.049}, "η": {"r²SCAN": 0.44, "LAK": 0.43, "HSE06": 0.45}}, {"nucleus": "¹⁷O of atom 125", "is": "the most changed O within 4 Å", "neighbours_(and_how_many_O_each_metal_has)": "Ga at 1.85 Å (5 O), Ga at 1.93 Å (6 O), In at 2.31 Å (5 O)", "from_the_defect_Å": 2.59, "in_the_perfect_film": "Zn at 2.03 Å (5 O), In at 2.11 Å (5 O), Ga at 2.15 Å (5 O), In at 2.21 Å (6 O)", "moved_from_there_Å": 1.53, "in_the_perfect_film_in_r²SCAN": {"C_Q_MHz": -3.52, "η": 0.58}, "C_Q_MHz": {"r²SCAN": -4.75, "LAK": -4.52, "HSE06": -4.93}, "η": {"r²SCAN": 0.69, "LAK": 0.67, "HSE06": 0.7}}, {"nucleus": "¹¹⁵In of atom 6", "is": "the nearest metal to an H on metal", "neighbours": "O at 2.09, 2.17, 2.21, 2.31 and 2.32 Å; H at 1.86 Å; nearest metal Ga at 2.91 Å", "from_the_defect_Å": 1.86, "in_the_perfect_film": "O at 2.08, 2.09, 2.11, 2.21 and 2.22 Å; nearest metal Ga at 2.89 Å", "moved_from_there_Å": 0.13, "in_the_perfect_film_in_r²SCAN": {"C_Q_MHz": -202, "η": 0.79}, "C_Q_MHz": {"r²SCAN": -206, "LAK": -207, "HSE06": -212}, "η": {"r²SCAN": 0.91, "LAK": 0.91, "HSE06": 0.95}}], "other_atoms_within_4_Å": {"columns": "the atom (and its neighbours), its distance from the defect in Å, C_Q in MHz in the perfect film in r²SCAN, the same here in r²SCAN, LAK and HSE06, and η here in r²SCAN", "rows": ["In 11 (5 O and 1 H, was 6 O) 1.99 154 177 172 187 0.47", "O 115 (In2Ga) 2.77 4.46 4.25 3.83 4.53 0.89", "O 97 (In2Ga) 2.78 4.70 4.97 4.66 5.22 0.88", "O 75 (InGa2) 2.79 4.89 4.61 4.20 4.84 0.34", "Zn 62 (4 O, was 5 O) 2.81 -15.4 23.4 24.1 23.8 0.55", "In 9 (5 O, was 6 O) 2.88 -147 -191 -190 -203 0.38", "O 113 (In2Ga) 2.94 5.28 4.96 4.51 5.20 0.60", "O 83 (In2Ga) 3.02 -4.19 5.26 -4.92 5.55 0.98", "O 163 (InGa2Zn) 3.05 2.17 2.39 2.30 2.46 0.32", "O 102 (InGa2) 3.12 4.54 4.42 4.11 4.56 0.86", "Ga 38 (5 O) 3.18 18.6 21.1 21.5 21.9 0.60", "O 99 (In2Ga2) 3.22 1.68 2.23 2.09 2.36 0.13", "Ga 27 (4 O) 3.26 -15.3 14.3 -14.3 -14.9 1.00", "O 133 (In2Ga2) 3.34 -2.53 -3.03 -3.04 -2.99 0.29", "O 152 (Ga2Zn2) 3.36 -2.64 -2.18 -2.09 -2.29 0.39", "O 146 (InGa2) 3.75 5.86 4.95 4.70 5.12 0.63", "In 8 (6 O) 3.79 -182 -180 -179 -190 0.62", "O 121 (Ga2Zn2) 3.86 3.09 2.63 2.55 2.67 0.46", "Ga 54 (4 O) 3.86 13.4 15.8 15.7 16.3 0.61", "O 150 (Ga4) 3.91 4.12 4.23 4.10 4.26 0.17", "Ga 41 (5 O) 3.94 20.9 15.4 15.4 15.9 0.59", "Ga 22 (6 O, was 4 O) 3.95 17.4 25.9 26.3 26.6 0.35"]}, "run_times": ["r²SCAN ground state, with core levels and field gradients, in VASP, 2 runs (174 to 175 atoms): 726 to 864 s each on 16 vCPUs (AMD EPYC).", "LAK ground state, with core levels and field gradients, in VASP (175 atoms): 781 s on 16 vCPUs (Intel Xeon).", "HSE06 ground state, with core levels and field gradients, in VASP (175 atoms): 3,380 s on 16 vCPUs (AMD EPYC)."]}